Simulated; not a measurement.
{"formula": "La2Cu(SeO3)4", "space_group": "P2_1/c", "property": "electric field gradients and quadrupole couplings", "method": {"name": "r²SCAN+U (U = 3 eV on Cu)", "program": "dft", "known_error": "In our tests on 74 crystals, none a known magnet or with a U, 83 quadrupole couplings lay typically 10% from the measured ones, but small ones can be far off, and in four salts with nearly degenerate d orbitals Fe's Mössbauer splittings were mostly 1.6 to 3 times too large."}, "notes": ["The gradients are for atoms at rest. Vzz is the tensor's principal value of largest size. A coupling is the size of eQVzz/h, for the isotope's tabulated quadrupole moment Q (Stone, IAEA, INDC(NDS)-0833, 2021). A site's number counts its element's sites in the structure's order.", "The gradients are those of the magnetic state, whose order, uneven filling of the orbitals or slight distortion can give a site a gradient or an asymmetry that the structure's symmetry forbids. Where it makes a site's atoms differ, the largest is given. An NQR line leaves out the hyperfine field of that order, which would split it.", "The remaining notes are on the crystal's structure and ground state.", "In our tests on ten oxides and oxychlorides of divalent Cu, the gap in r²SCAN with a U missed measured ones by 0.4 eV on average, and was from 1.0 too narrow to 0.4 too wide.", "r²SCAN+U can choose the wrong magnetic order, or give one to a crystal that really has none."], "caution": "The crystal's structure or ground state is in some doubt; see the notes after the results.", "structure": {"cell": {"a": 10.631, "b": 7.149, "c": 8.437, "beta": 110.7}, "sites": [["La", "4e", 0.4158, 0.1682, 0.2631], ["Cu", "2a", 0, 0, 0], ["Se", "4e", 0.1279, 0.1713, 0.371], ["Se", "4e", 0.311, 0.6803, 0.3678], ["O", "4e", 0.0562, 0.1129, 0.8298], ["O", "4e", 0.1439, 0.1283, 0.1771], ["O", "4e", 0.2937, 0.2171, 0.4698], ["O", "4e", 0.3465, 0.6156, 0.5707], ["O", "4e", 0.3811, 0.5134, 0.2803], ["O", "4e", 0.4382, 0.6555, 0.9068]], "relaxed_in": "r²SCAN+U (U = 3 eV on Cu)", "starting_structure": "a calculated one from the Materials Project"}, "values": {"sites": {"La": {"Vzz_1e21_V_per_m2": 8.92, "asymmetry": 0.32, "isotope": "139La", "quadrupole_coupling_size_MHz": 44.4, "highest_NQR_line_MHz": 9.42}, "Cu": {"Vzz_1e21_V_per_m2": -8.54, "asymmetry": 0.12, "Vzz_axis": "at 88° to its shortest bond (to O)", "isotope": "63Cu", "quadrupole_coupling_size_MHz": 45.4, "highest_NQR_line_MHz": 22.8}, "Se1": {"Vzz_1e21_V_per_m2": -35.7, "asymmetry": 0.13}, "Se2": {"Vzz_1e21_V_per_m2": -36.3, "asymmetry": 0.1}, "O1": {"Vzz_1e21_V_per_m2": 13.2, "asymmetry": 0.43, "isotope": "17O", "quadrupole_coupling_size_MHz": 8.18, "highest_NQR_line_MHz": 2.37}, "O2": {"Vzz_1e21_V_per_m2": 13.1, "asymmetry": 0.45, "isotope": "17O", "quadrupole_coupling_size_MHz": 8.13, "highest_NQR_line_MHz": 2.35}, "O3": {"Vzz_1e21_V_per_m2": 13.6, "asymmetry": 0.22, "isotope": "17O", "quadrupole_coupling_size_MHz": 8.44, "highest_NQR_line_MHz": 2.51}, "O4": {"Vzz_1e21_V_per_m2": 13.7, "asymmetry": 0.15, "isotope": "17O", "quadrupole_coupling_size_MHz": 8.5, "highest_NQR_line_MHz": 2.54}, "O5": {"Vzz_1e21_V_per_m2": 13.8, "asymmetry": 0.22, "isotope": "17O", "quadrupole_coupling_size_MHz": 8.51, "highest_NQR_line_MHz": 2.53}, "O6": {"Vzz_1e21_V_per_m2": 13.1, "asymmetry": 0.05, "isotope": "17O", "quadrupole_coupling_size_MHz": 8.13, "highest_NQR_line_MHz": 2.44}}}, "ground_state": {"method": "r²SCAN+U", "program": "dft", "energy_above_hull_meV_per_atom": 0, "magnetic_order": "antiferromagnetic"}, "notes_on_the_results": {"notes": ["Among the atoms of Cu, Vzz lies along 2 different directions.", "By Löwdin's projections, Cu's d orbitals hold 9.27 electrons, and dxy + dx²−y² − (dxz + dyz)/2 − dz² is −0.63, with z along the axis of Vzz. These counts move charge from anions to cations, so they compare only between sites with like neighbours, and to about 0.03 electron. A positive imbalance makes Vzz more positive, but uneven p orbitals, which aren't counted, often outweigh it.", "The remaining notes are on the crystal's structure and ground state.", "The electrons with a U may settle in several states, and this is the lowest that a search found in this cell."]}, "run_times": {"this_property": ["r²SCAN+U single point with electric field gradients (38 atoms, 72 k-points, spin-polarised): 89 s on 16 vCPUs (AMD EPYC).", "r²SCAN+U single point (38 atoms, 72 k-points, spin-polarised): 1.8 min on 16 vCPUs (AMD EPYC).", "Together these used 53 vCPU-minutes."]}}